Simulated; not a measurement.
{"title": "A matched pair for the selective deposition of HfO₂: Hf(NMe₂)₄, with SiMe₂(NMe₂)₂ as the inhibitor, on W(110) and on ZrO₂", "precursor": "Hf(NMe₂)₄ [tetrakis(dimethylamido)hafnium]", "inhibitor": "SiMe₂(NMe₂)₂ [bis(dimethylamino)dimethylsilane]", "co-reactant": "H₂O [water]", "series": ["Selective deposition: Hf(NMe₂)₄ [tetrakis(dimethylamido)hafnium], after each inhibitor, on two surfaces. The first is bare W(110), and the second is hydroxylated monoclinic ZrO₂(-111), with 4.5 bridging OH per nm²", "Selective deposition: Hf(NMe₂)₄ [tetrakis(dimethylamido)hafnium], after SiMe₂(NMe₂)₂ [bis(dimethylamino)dimethylsilane], on two surfaces. The first is bare W(110), and the second is each member in turn"], "method": "Plane-wave PAW DFT, on periodic slabs. Learned potentials quenched any glass and proposed the poses and paths, and r²SCAN+rVV10 refined the lowest, so it gives the structures, bond lengths and charges. The other functionals' energies are single points on those structures, with hybrids only where the slab has a gap. A lower pose or path may exist, and only a few sorts of first reaction were searched. On a layer those were up to three sorts at what is left of the surface, and one attack on the inhibitor.", "known_errors": "Such calculations failed our test of whether they predict a measured selectivity. A kinetic rule, which we fixed beforehand, turned their energies into a call of growth on one surface, on the other, or with no selectivity. It was right for 22 of 50 published cases (44%), where always saying “no selectivity” is right for 25. Of the 25 selective cases it got 6 and had 3 backwards, and it called 9 of the other 25 selective. Where all the functionals agreed it was right for 19 of 38. On 24 further cases it got 11, as does that same guess. This tests the slabs, the energies and that rule together, and says nothing of any one energy's accuracy. The simpler comparisons of rates that are given here weren't tested themselves, and neither they nor the methods' agreement should be read as a forecast of whether or where a film grows. Each surface is one small, ideal patch, which is taken to stay as it is. A rate is that of the most reactive site that was found, however scarce, so a face with few such sites can seem as reactive as one with many. Steps, grain boundaries, dirt, later reactions, the precursor's decomposition in the gas and the growth of nuclei are left out, so a ratio of first steps' rates isn't a film's selectivity. This method's transition states missed our check against measurements: r²SCAN+rVV10 put 18 of 19, mostly of small molecules on silicon and metals, lower against the gas than experiments do, and was off by 0.38 eV on average (76% of their mean size, or 3.7 decades in a rate at 250 °C), and rev-vdW-DF2 by 0.30 eV (59%). A second check judged r²SCAN+rVV10's mean errors by pass marks that we fixed beforehand. Its measurements are mostly of small molecules, and its desorptions mostly of weakly bound ones, near 200 K. The 55 free-energy barriers to desorption from metals were 22% off, mostly too high, which passes, but is no better than guessing one value for all (rev-vdW-DF2 was 30% off, mostly too low, and misses). Without Au and Ag r²SCAN+rVV10's error is 32%, which would miss. The 31 on bare oxides and graphite were 18% off, which passes (rev-vdW-DF2 was 29% off, and misses). The 20 prefactors of desorption were 1.5 decades off, mostly too high, which only just passes, but is no better than guessing one value for all. The 16 free-energy barriers to a first reaction on metals were 26% off, mostly too low, which misses (rev-vdW-DF2 was 26% off, mostly too low, and misses). The 14 free-energy barriers to a layer's decomposition on metals were 51% off, mostly too high, which misses, and is no better than guessing one value for all (rev-vdW-DF2 was 50% off, and misses). The worst was four times too high, in a perfect layer that left its fragments no free site, and 3 more layers gave no value. The 10 chances that a precursor reacts at a collision were 4.2 decades off, too high in 8, which misses, and is no better than guessing one value for all (rev-vdW-DF2 was 4.0 decades off, too high in 8, and misses). About half of those references are our estimates from the dose that saturates a face, whereas the calculation is for its best site. The 12 chances that H₂ or CH₄ reacts at a collision with a metal were 1.6 decades off, too high in 12, which passes (rev-vdW-DF2 was 1.0 decades off, too high in 10, and passes). The 43 full layers' densities were 27% off, which misses. On metals the outcome was right for 42 of 43 molecules that react on heating, and 18 of 27 that leave whole, which misses. Another 5 of its slowest cases hadn't ended. No rate was checked for a precursor of Mo, Ru or Hf, on a native oxide, or for any precursor on a layer.", "definitions": "Energies are electronic ones, in eV, with no zero-point term. A binding energy, a top and a reaction energy count from the surface and the molecule apart, and are negative where they lie lower. A reaction's top is its highest saddle, or what stands in for one, and its products may lie higher still. Its barrier is that top above the whole molecule's bound state, as it's given. No barrier was searched between that state and the gas or a path's start, so the desorption barrier is taken as the binding's size. A reaction's values are those of the site where its path was followed, and its product may lie lower at another. A table of the fastest reaction's rates takes each method's own fastest at each temperature. But on a layer each reaction's way in from the gas was followed too, and gives the top where it's the harder step. A layer's loss counts from the intact layer, with any co-reactant apart. It's that of one of the better-held molecules, so a weaker one may go sooner, and the last ones later. A method that has no value for it is given r²SCAN+rVV10's in the fates. Those and the uptakes are a freshly dosed layer's, before any co-reactant. A star marks what is bound to the surface, and ·H a molecule or ligand that has taken up a hydrogen.", "rates": {"about": "Rates are by transition-state theory, from each named method's energies on r²SCAN+rVV10's structures, with a value for each temperature. The spread is the range of the methods' logarithms. rev-vdW-DF2 and optB88-vdW are close kin, so their agreement shows little. Gases are ideal, with their translation, rigid rotation, symmetry number and spin. Calculated vibrations are r²SCAN+rVV10's harmonic ones, of the whole molecule and of the surface's light atoms that it engages. A small imaginary one counts as real, and any under 50 cm⁻¹ is raised to that. Estimated vibrations come from a rule of ours, which turns a gas's rigid motions into soft vibrations and is fitted to calculated ones, so their prefactors are only typical ones. On 919 calculated states, most of them outside that fit, it misses the free energy's thermal part by 12% on average (about 13-fold in a rate at 280 °C), and by far more with bulky ligands, so it's shifted to match a like calculated state where there is one. For a bulky precursor that is bonded or reacting on an insulator's layer, that shift instead comes from fits of ours to how tightly its structure is held, made on about 4,000 calculated states. With each face left out in turn, they miss those states' thermal part by 5% on average (about threefold in a rate at 250 °C). They're less sure in the most crowded states, and at a top that is no saddle. On a conductor's layer the same fits are used, and are less sure, since they were made on insulators. They're corrected there by half of their mean miss on the clean face, for that precursor or else for others. Every site is taken to cover 0.2 nm², to match the calculated one, to ignore its neighbours and to trap each molecule that strikes it while it's empty. Desorption follows from that by detailed balance. “At once” marks a constant over kT/h, about 10¹³ s⁻¹, where this theory fails and no spread is given. A reaction's rate is how fast an unreacted site is converted for good, if that were its only reaction. A product can fall back until its by-product leaves, or until a further step uses it up, which is assumed to take a second. Only the time that a site spends unreacted is counted, so a rate can exceed that step's. A layer's group that leaves as a molecule counts as lost only once it's in the gas. An H atom that splits off an arriving molecule on a metal is assumed not to return. The rate includes the wait for a molecule, so it can't exceed the collisions, and methods that all reach that limit may still differ on the barrier. Tunnelling, other conformers and a weakly bound molecule's free gliding are left out, so the spread isn't the whole error. These are single steps on an ideal face, and not rates of growth.", "celsius": [150, 250, 350], "pressures_Pa": {"precursor": 10, "inhibitor": 100, "co-reactant": 100}}, "surfaces": {"W(110)": {"is": "bare W(110)", "work_function_eV": {"r²SCAN+rVV10": 4.99}}, "ZrO₂": {"is": "hydroxylated monoclinic ZrO₂(-111), with 4.5 bridging OH per nm²", "note": "Every OH bridges two Zr, whereas half of those on the like face of HfO₂ are terminal, so the two differ in their sites as well as their cation.", "slab's_band_edges_from_the_vacuum_eV": {"r²SCAN+rVV10": {"highest_filled": -6.52, "lowest_empty": -2.09}, "HSE06-D3(BJ)": {"highest_filled": -7.22, "lowest_empty": -1.67}}}}, "precursor_on_the_clean_surfaces": {"W(110)": {"cell": "1.13 nm², 64 atoms before the gas, 3×3 k-points and 510 eV", "whole_molecule": {"held_by": "3 bonds between its Hf and the face's W and 3 bonds between its N and the face's W", "shortest_distances_Å": {"its Hf to the face's W": 2.97, "its N to the face's W": 2.3}, "its_most_stretched_bond": "Hf–N, by 7%", "bader_charge_of_the_bound_molecule_e": -0.37, "binding_energy_eV": {"r²SCAN+rVV10": -4.02, "rev-vdW-DF2": -3.41, "optB88-vdW": -3.36, "spread": "0.66 eV (16%)"}, "vibrations": "calculated", "desorption": {"log10_prefactor_per_second_at_250_C": 23.8, "log10_rate_constant_per_second": {"r²SCAN+rVV10": [-23.7, -14.6, -8.5], "rev-vdW-DF2": [-16.6, -8.8, -3.6], "optB88-vdW": [-15.9, -8.3, -3.2], "spread": [7.8, 6.3, 5.3]}}}, "fastest_reaction_by_r²SCAN+rVV10_at_250_C": {"equation": "Hf(NMe₂)₄ → C₈H₂₃HfN₄* + H*, by C–H scission", "sort": "scission of one of its C–H bonds", "lengths_at_its_top_Å": {"C–H, parting": 1.48}, "bader_charge_of_the_gas's_atoms_at_its_end_e": -1.24, "vibrations": "calculated", "log10_prefactor_per_second_at_250_C": 13.2}, "other_reactions": [{"equation": "Hf(NMe₂)₄ → Hf(NMe₂)₃* + NMe₂*", "doubts": ["Some of these results are doubtful; see the notes after them."], "notes_on_the_results": {"doubts": ["At 250 °C its product mostly falls back.", "One of its bonds parts where no saddle was located, so its saddle is that of another stage."]}}]}, "ZrO₂": {"cell": "1.33 nm², 126 atoms before the gas, 1×1 k-points and 540 eV", "doubts": ["Some of these results are doubtful; see the notes after them."], "whole_molecule": {"held_by": "2 bonds between its Hf and the face's O, 2 bonds between its N and the face's Zr and 1 hydrogen bond between its N and the face's H", "shortest_distances_Å": {"its Hf to the face's O": 2.16, "its N to the face's Zr": 2.42, "its N to the face's H": 1.93}, "its_most_stretched_bond": "Hf–N, by 14%", "bader_charge_of_the_bound_molecule_e": 0.07, "binding_energy_eV": {"r²SCAN+rVV10": -2.99, "rev-vdW-DF2": -2.35, "optB88-vdW": -2.74, "HSE06-D3(BJ)": -3.18, "ωB97M-V": -3.26, "spread": "0.91 eV (30%)"}, "vibrations": "calculated", "desorption": {"log10_prefactor_per_second_at_250_C": 25.3, "log10_rate_constant_per_second": {"r²SCAN+rVV10": [-8.6, -2.1, 2.3], "rev-vdW-DF2": [-1.0, 4.0, 7.4], "optB88-vdW": [-5.6, 0.3, 4.3], "HSE06-D3(BJ)": [-10.9, -3.9, 0.7], "ωB97M-V": [-11.8, -4.7, 0.1], "spread": [10.8, 8.7, 7.3]}}}, "fastest_reaction_by_r²SCAN+rVV10_at_250_C": {"equation": "O–H* + Hf(NMe₂)₄ → O–Hf(NMe₂)₃* + HNMe₂", "doubts": ["Its top is the highest structure on the lowest way through all that DFT's search calculated, and may be no true saddle.", "Some of these results are doubtful; see the notes after them."], "sort": "exchange of its NMe₂ with the face's O–H", "lengths_at_its_top_Å": {"O–H, parting": 1.19, "H–N, forming": 1.36, "Hf–O, forming": 2.13}, "reaction_energy_with_the_by_product_in_the_gas_eV": {"r²SCAN+rVV10": -3.19, "rev-vdW-DF2": -2.72, "optB88-vdW": -2.97, "HSE06-D3(BJ)": -3.5, "ωB97M-V": -3.37, "spread": "0.78 eV (24%)"}, "desorption_barrier_of_the_by_product_eV": {"r²SCAN+rVV10": 0.72, "rev-vdW-DF2": 0.64, "optB88-vdW": 0.77, "HSE06-D3(BJ)": 0.72, "ωB97M-V": 0.7, "spread": "0.13 eV (18%)"}, "vibrations": "calculated", "log10_prefactor_per_second_at_250_C": 12.8, "notes_on_the_results": {"doubts": ["An approximate top stands in for its transition state, so its rate is rough."]}}, "other_reactions": [{"equation": "Hf(NMe₂)₄ → Hf(NMe₂)₃* + NMe₂*", "notes_on_the_results": {"doubts": ["At 250 °C its product mostly falls back."]}}], "notes_on_the_results": {"doubts": ["The face has rearranged under the bound molecule, in that 1 of its Zr–O bonds parted. The binding includes that, and no barrier to it was searched for."]}}}, "inhibitor_on_the_clean_surfaces": {"W(110)": {"cell": "1.13 nm², 64 atoms before the gas, 3×3 k-points and 510 eV", "whole_molecule": {"held_by": "2 bonds between its N and the face's W", "shortest_distances_Å": {"its N to the face's W": 2.38}, "its_most_stretched_bond": "Si–N, by 5%", "bader_charge_of_the_bound_molecule_e": -0.11, "binding_energy_eV": {"r²SCAN+rVV10": -1.95, "rev-vdW-DF2": -1.6, "optB88-vdW": -1.61, "spread": "0.35 eV (18%)"}, "vibrations": "calculated", "desorption": {"log10_prefactor_per_second_at_250_C": 20.9, "log10_rate_constant_per_second": {"r²SCAN+rVV10": [-1.4, 2.9, 5.7], "rev-vdW-DF2": [2.7, 6.2, 8.5], "optB88-vdW": [2.5, 6.1, 8.4], "spread": [4.1, 3.3, 2.8]}}}, "fastest_reaction_by_r²SCAN+rVV10_at_250_C": {"equation": "SiMe₂(NMe₂)₂ → C₆H₁₇N₂Si* + H*, by C–H scission", "sort": "scission of one of its C–H bonds", "lengths_at_its_top_Å": {"C–H, parting": 1.41}, "bader_charge_of_the_gas's_atoms_at_its_end_e": -0.96, "vibrations": "calculated and estimated", "log10_prefactor_per_second_at_250_C": 12.4}, "other_reactions": [{"equation": "SiMe₂(NMe₂)₂ → SiMe₂(NMe₂)* + NMe₂*", "doubts": ["Some of these results are doubtful; see the notes after them."], "notes_on_the_results": {"doubts": ["On its path the molecule comes near its periodic image, so the values include that contact.", "Its reaction energy is that of a lower form of the product, to which no way was calculated."]}}]}, "ZrO₂": {"cell": "1.33 nm², 126 atoms before the gas, 1×1 k-points and 540 eV", "doubts": ["Some of these results are doubtful; see the notes after them."], "whole_molecule": {"held_by": "2 bonds between its N and the face's Zr", "shortest_distances_Å": {"its N to the face's Zr": 2.59}, "its_most_stretched_bond": "Si–N, by 4%", "bader_charge_of_the_bound_molecule_e": 0.07, "binding_energy_eV": {"r²SCAN+rVV10": -1.58, "rev-vdW-DF2": -1.29, "optB88-vdW": -1.58, "HSE06-D3(BJ)": -1.77, "ωB97M-V": -1.74, "spread": "0.48 eV (30%)"}, "vibrations": "calculated", "desorption": {"log10_prefactor_per_second_at_250_C": 21.0, "log10_rate_constant_per_second": {"r²SCAN+rVV10": [3.9, 7.2, 9.4], "rev-vdW-DF2": [7.5, 10.1, 11.8], "optB88-vdW": [4.0, 7.3, 9.5], "HSE06-D3(BJ)": [1.7, 5.4, 7.9], "ωB97M-V": [2.0, 5.7, 8.1], "spread": [5.8, 4.7, 3.9]}}}, "fastest_reaction_by_r²SCAN+rVV10_at_250_C": {"equation": "O–H* + SiMe₂(NMe₂)₂ → O–SiMe₂(NMe₂)* + HNMe₂", "sort": "exchange of its NMe₂ with the face's O–H", "lengths_at_its_top_Å": {"O–H, parting": 1.67, "H–N, forming": 1.05, "Si–O, forming": 2.52}, "reaction_energy_with_the_by_product_in_the_gas_eV": {"r²SCAN+rVV10": -1.55, "rev-vdW-DF2": -1.38, "optB88-vdW": -1.57, "HSE06-D3(BJ)": -1.8, "ωB97M-V": -1.6, "spread": "0.42 eV (27%)"}, "desorption_barrier_of_the_by_product_eV": {"r²SCAN+rVV10": 0.46, "rev-vdW-DF2": 0.35, "optB88-vdW": 0.48, "HSE06-D3(BJ)": 0.49, "ωB97M-V": 0.48, "spread": "0.14 eV (30%)"}, "vibrations": "calculated", "log10_prefactor_per_second_at_250_C": 13.6}, "other_reactions": [{"equation": "SiMe₂(NMe₂)₂ → SiMe₂(NMe₂)* + NMe₂*", "doubts": ["Some of these results are doubtful; see the notes after them."], "notes_on_the_results": {"doubts": ["A path with a saddle 0.11 eV lower was passed over, for its poorer product or its other stages.", "Its reaction energy is that of a lower form of the product, to which no way was calculated."]}}], "notes_on_the_results": {"doubts": ["The face has rearranged under the bound molecule, in that 1 of its Zr–O bonds parted. The binding includes that, and no barrier to it was searched for."]}}}, "inhibitor_layers": {"W(110)": {"form": "a layer of SiC₄H₁₂N and C₂H₆N from SiMe₂(NMe₂)₂, held by Si–W and N–W bonds (SiMe₂(NMe₂)₂ → SiC₄H₁₂N* + C₂H₆N*)", "molecules_in_the_cell": 2, "molecules_per_nm2": 1.3, "height_Å": 4.6, "bonds_to_the_face_of_its_largest_fragment": {"Si–W": {"for_each_molecule": 2.0, "mean_Å": 2.73}, "N–W": {"for_each_molecule": 1.0, "mean_Å": 2.28}}, "share_of_the_face_hidden_from_above": 0.83, "widest_opening_from_above_Å": 2.0, "widest_opening_with_one_missing_Å": 6.2, "energy_of_adding_the_first_eV": {"r²SCAN+rVV10": -3.34, "rev-vdW-DF2": -3.0, "optB88-vdW": -2.93, "spread": "0.41 eV (12%)"}, "loss_by_heat": {"equation": "C₄H₁₂NSi* → CH₃* + C₃H₉NSi*", "doubts": ["Only the scission of one of each molecule's Si–C bonds was searched. Its other bonds may part far sooner.", "Some of these results are doubtful; see the notes after them."], "reaction_energy_eV": {"r²SCAN+rVV10": 0.48, "rev-vdW-DF2": 0.46, "optB88-vdW": 0.49, "spread": "0.03 eV (6%)"}, "vibrations": "calculated and estimated", "log10_rate_of_crossing_its_top_per_molecule_per_second": {"r²SCAN+rVV10": [4.2, 5.9, 7.0], "rev-vdW-DF2": [4.4, 6.0, 7.1], "optB88-vdW": [4.0, 5.7, 6.9], "spread": [0.4, 0.3, 0.2]}, "notes_on_the_results": {"doubts": ["By r²SCAN+rVV10 at 250 °C its product mostly falls back, so its rate of crossing is an upper limit on its decomposing by this path.", "In C₄H₁₂NSi* → CH₃* + C₃H₉NSi* nothing was followed to the gas. Its products lie where the path ended, which may be far above their lowest places. So the molecule may decompose nearly as fast as it crosses that top."]}}, "loss_by_H₂O": {"equation": "C₄H₁₂NSi* + H₂O → C₄H₁₃NOSi + H*", "doubts": ["Some of these results are doubtful; see the notes after them."], "vibrations": "calculated", "notes_on_the_results": {"doubts": ["Its path passes through a minimum at -1.71 eV in r²SCAN+rVV10, and its rate includes the wait there, with another state's vibrations standing in for that minimum's.", "The layer is crowded, in that its weakest molecule gains 0.4 eV less than a lone one in r²SCAN+rVV10. Any one molecule's loss can relieve that, so a fast loss may only thin the layer."]}}}, "ZrO₂": {"form": "a layer of SiC₄H₁₂N from SiMe₂(NMe₂)₂, held by Si–O and N–Zr bonds, in place of some of the face's H (SiMe₂(NMe₂)₂ + H* → SiC₄H₁₂N* + C₂H₇N)", "molecules_in_the_cell": 3, "molecules_per_nm2": 2.3, "height_Å": 4.0, "bonds_to_the_face": {"Si–O": {"for_each_molecule": 1.0, "mean_Å": 1.61}, "N–Zr": {"for_each_molecule": 1.0, "mean_Å": 2.64}}, "share_of_the_face_hidden_from_above": 0.89, "widest_opening_from_above_Å": 1.6, "widest_opening_with_one_missing_Å": 6.4, "face's_protons_left_in_the_cell": {"O–H": 3}, "energy_of_adding_the_first_eV": {"r²SCAN+rVV10": -1.61, "rev-vdW-DF2": -1.39, "optB88-vdW": -1.58, "HSE06-D3(BJ)": -1.72, "ωB97M-V": -1.71, "spread": "0.33 eV (20%)"}, "loss_by_heat": {"equation": "C₄H₁₂NOSi* + H* → C₄H₁₃NOSi", "doubts": ["Some of these results are doubtful; see the notes after them."], "note": "In r²SCAN+rVV10 its top is crossed far faster than this, and the rate is set by the escape of what leaves.", "reaction_energy_with_the_by_product_adsorbed_eV": {"r²SCAN+rVV10": 0.81, "rev-vdW-DF2": 0.76, "optB88-vdW": 0.81, "HSE06-D3(BJ)": 0.78, "ωB97M-V": 0.87, "spread": "0.11 eV (14%)"}, "reaction_energy_with_the_by_product_in_the_gas_eV": {"r²SCAN+rVV10": 2.8, "rev-vdW-DF2": 2.45, "optB88-vdW": 2.79, "HSE06-D3(BJ)": 2.96, "ωB97M-V": 3.06, "spread": "0.61 eV (22%)"}, "vibrations": "calculated", "log10_rate_per_molecule_per_second": {"r²SCAN+rVV10": [-11.5, -5.4, -1.2], "rev-vdW-DF2": [-7.3, -2.0, 1.6], "optB88-vdW": [-11.4, -5.3, -1.2], "HSE06-D3(BJ)": [-13.4, -6.9, -2.5], "ωB97M-V": [-14.6, -7.9, -3.3], "spread": [7.3, 5.9, 4.9]}, "notes_on_the_results": {"doubts": ["Its saddle is very loose, or another motion's."]}}, "loss_by_H₂O": {"equation": "C₄H₁₂NOSi* + H₂O → C₄H₁₃NOSi + OH*", "doubts": ["Some of these results are doubtful; see the notes after them."], "vibrations": "calculated", "notes_on_the_results": {"doubts": ["A stretch of its way has no located saddle, and a higher one may lie there."]}}}}, "precursor_on_a_full_layer": {"W(110)": {"note": "These take the layer as given, though r²SCAN+rVV10 doesn't show it to stay at 150 or 250 or 350 °C.", "cell": "1.48 nm², with 138 atoms in the slab and its layer, 2×2 k-points and a cutoff of 510 eV", "whole_molecule": {"held_by": "no bond or hydrogen bond, going by distances", "shortest_distances_Å": {"its C to an inhibitor's H": 2.64}, "height_of_its_Hf_above_the_undisturbed_layer's_highest_heavy_atom_Å": 3.3, "bader_charge_of_the_bound_molecule_e": 0.0, "binding_energy_eV": {"r²SCAN+rVV10": -0.78, "rev-vdW-DF2": -0.64, "optB88-vdW": -0.93, "spread": "0.29 eV (37%)"}, "vibrations": "estimated", "desorption": {"log10_prefactor_per_second_at_250_C": 19.1, "log10_rate_constant_per_second": {"r²SCAN+rVV10": [11.2, 12.7, "at once"], "rev-vdW-DF2": [12.8, "at once", "at once"], "optB88-vdW": [9.4, 11.3, 12.5], "spread": [3.4, null, null]}}}, "fastest_reaction_by_r²SCAN+rVV10_at_250_C": {"equation": "Hf(NMe₂)₄ → C₈H₂₃HfN₄* + H*, by C–H scission", "doubts": ["Some of these results are doubtful; see the notes after them."], "sort": "scission of one of its C–H bonds", "lengths_at_its_top_Å": {"C–H, parting": 1.58}, "reaction_energy_eV": {"r²SCAN+rVV10": 0.21, "rev-vdW-DF2": 0.55, "optB88-vdW": 0.35, "spread": "0.34 eV (162%)"}, "vibrations": "estimated", "log10_prefactor_per_second_at_250_C": 10.9, "notes_on_the_results": {"doubts": ["By r²SCAN+rVV10 at 250 °C its H could return within a second, so its rate holds only if that H is carried off.", "Its saddle wasn't followed down to the reactants and the products.", "The search moved inhibitors by up to 2.2 Å across the face, and the energies include that. No barrier to those moves was calculated, so the layer may block more than this shows."]}}, "other_reactions": [{"equation": "Hf(NMe₂)₄ → Hf(NMe₂)₃* + NMe₂*", "doubts": ["Some of these results are doubtful; see the notes after them."], "r²SCAN+rVV10": {"reaction_energy_eV": 0.93}, "notes_on_the_results": {"doubts": ["At 250 °C its product mostly falls back.", "Its saddle wasn't followed down to the reactants and the products.", "The search moved inhibitors by up to 2.6 Å across the face, and the energies include that. No barrier to those moves was calculated, so the layer may block more than this shows."]}}]}, "ZrO₂": {"cell": "1.33 nm², with 177 atoms in the slab and its layer, 1×1 k-points and a cutoff of 540 eV", "not_searched": ["The clean face's reaction Hf(NMe₂)₄ → Hf(NMe₂)₃* + NMe₂* wasn't searched here."], "whole_molecule": {"held_by": "no bond or hydrogen bond, going by distances", "shortest_distances_Å": {"its H to an inhibitor's H": 2.22}, "height_of_its_Hf_above_the_undisturbed_layer's_highest_heavy_atom_Å": 3.3, "bader_charge_of_the_bound_molecule_e": 0.0, "binding_energy_eV": {"r²SCAN+rVV10": -0.57, "rev-vdW-DF2": -0.47, "optB88-vdW": -0.76, "HSE06-D3(BJ)": -0.64, "ωB97M-V": -0.67, "spread": "0.29 eV (51%)"}, "vibrations": "estimated", "desorption": {"log10_rate_constant_per_second": {"r²SCAN+rVV10": ["at once", "at once", "at once"], "rev-vdW-DF2": ["at once", "at once", "at once"], "optB88-vdW": [11.3, 12.8, "at once"], "HSE06-D3(BJ)": [12.8, "at once", "at once"], "ωB97M-V": [12.5, "at once", "at once"]}}}, "notes_on_the_results": {"doubts": ["The search met a form of the layer that lies 0.27 eV below the one that it was given, and its energies count from that."]}}}, "precursor_on_a_layer_with_one_molecule_missing": {"W(110)": {"note": "These take the layer as given, though r²SCAN+rVV10 doesn't show it to stay at 150 or 250 or 350 °C.", "cell": "1.48 nm², with 111 atoms in the slab and its layer, 2×2 k-points and a cutoff of 510 eV", "not_searched": ["No further reaction was searched, since in the learned potential the precursor reacts freely with the face itself."], "whole_molecule": {"held_by": "bonding of its N to the face's W and bonding of its Hf to the face's W", "shortest_distances_Å": {"its Hf to the face's W": 3.2, "its N to the face's W": 2.24}, "height_of_its_Hf_above_the_undisturbed_layer's_highest_heavy_atom_Å": -0.7, "bader_charge_of_the_bound_molecule_e": -0.26, "binding_energy_eV": {"rev-vdW-DF2": -1.96, "optB88-vdW": -2.12}, "vibrations": "estimated", "desorption": {"log10_prefactor_per_second_at_250_C": 24.5, "log10_rate_constant_per_second": {"r²SCAN+rVV10": [-4.1, 1.4, 5.1], "rev-vdW-DF2": [1.6, 6.0, 9.0], "optB88-vdW": [-0.3, 4.5, 7.7], "spread": [5.7, 4.6, 3.9]}}}, "fastest_reaction_by_r²SCAN+rVV10_at_250_C": {"equation": "Hf(NMe₂)₄ → C₈H₂₃HfN₄* + H*, by C–H scission", "sort": "scission of one of its C–H bonds", "lengths_at_its_top_Å": {"C–H, parting": 1.48}, "reaction_energy_eV": {"r²SCAN+rVV10": -2.94, "rev-vdW-DF2": -2.41, "optB88-vdW": -2.52, "spread": "0.53 eV (18%)"}, "vibrations": "estimated", "log10_prefactor_per_second_at_250_C": 13.1}}, "ZrO₂": {"cell": "1.33 nm², with 160 atoms in the slab and its layer, 1×1 k-points and a cutoff of 540 eV", "not_searched": ["The clean face's reaction Hf(NMe₂)₄ → Hf(NMe₂)₃* + NMe₂* wasn't searched here."], "whole_molecule": {"held_by": "bonding of its Hf to the face's O and bonding of its N to the face's Zr", "shortest_distances_Å": {"its N to the face's Zr": 2.46, "its Hf to the face's O": 2.28}, "height_of_its_Hf_above_the_undisturbed_layer's_highest_heavy_atom_Å": -0.8, "bader_charge_of_the_bound_molecule_e": 0.05, "binding_energy_eV": {"r²SCAN+rVV10": -1.99, "rev-vdW-DF2": -1.46, "optB88-vdW": -1.96, "HSE06-D3(BJ)": -2.1, "ωB97M-V": -2.29, "spread": "0.83 eV (42%)"}, "vibrations": "estimated", "desorption": {"log10_prefactor_per_second_at_250_C": 24.4, "log10_rate_constant_per_second": {"r²SCAN+rVV10": [2.0, 6.3, 9.2], "rev-vdW-DF2": [8.2, 11.4, "at once"], "optB88-vdW": [2.3, 6.6, 9.4], "HSE06-D3(BJ)": [0.6, 5.2, 8.3], "ωB97M-V": [-1.6, 3.4, 6.7], "spread": [9.8, 8.0, null]}}}, "fastest_reaction_by_r²SCAN+rVV10_at_250_C": {"equation": "O–H* + Hf(NMe₂)₄ → O–Hf(NMe₂)₃* + HNMe₂", "sort": "exchange of its NMe₂ with the face's O–H", "lengths_at_its_top_Å": {"O–H, parting": 1.17, "H–N, forming": 1.37, "Hf–O, forming": 3.0}, "reaction_energy_with_the_by_product_in_the_gas_eV": {"r²SCAN+rVV10": -2.54, "rev-vdW-DF2": -2.06, "optB88-vdW": -2.43, "HSE06-D3(BJ)": -2.8, "ωB97M-V": -2.82, "spread": "0.76 eV (30%)"}, "desorption_barrier_of_the_by_product_eV": "The products lie under 0.1 eV higher apart than where the path ended, which may be a strained state.", "vibrations": "estimated", "log10_prefactor_per_second_at_250_C": 12.1}, "other_reactions": [{"equation": "O–[C₄H₁₂NSi]* + Hf(NMe₂)₄ → O–Hf(NMe₂)₃* + [C₄H₁₂NSi]NMe₂*, where the inhibitor's group is in square brackets", "doubts": ["Some of these results are doubtful; see the notes after them."], "r²SCAN+rVV10": {"reaction_energy_eV": 0.37}, "notes_on_the_results": {"doubts": ["Its saddle wasn't followed down to the reactants and the products.", "Other bonds changed too, or an inhibitor was pushed up, and the energies include that."]}}]}}, "comparison": {"about": "These are calculated steps on ideal slabs, and no forecast of whether or where a film grows, even where the methods agree. A rule that we built on such steps called 22 of 50 published cases of selective deposition rightly (44%), where always saying “no selectivity” gets 25. What follows comes from the same states as the rates above. The precursor's uptake is how often an empty site gains it for at least a second. Where the bound molecule stays that long, every collision is assumed to count, less any that a calculated saddle before that state turns back. Otherwise it's the collisions times the chance of its likeliest reaction that leaves its central atom there. It has a range where a product can fall back or carry that atom off, or where the whole molecule, if it ignored its neighbours, would fill most sites but leaves within a second, as the further step that uses that state up takes a second or no time. Where r²SCAN+rVV10 has a by-product leave within that second, its calculated exit is the further step, and gives no range. By our own criterion the inhibitor stays where a lone molecule takes the layer's form within 100 s at 100 Pa, and then can't return to the gas within a second. A form that loses an H to a metal, or an acidic one to a bare metallic nitride's N or a metal's adsorbed O (whose hop to the metal is assumed), stays instead unless it's over 0.2 eV uphill in free energy, with that H adsorbed or gone as H₂ at 0.1 Pa, and always where we lack the H's energy. The layer is then taken to be complete, unless heat removes one of its molecules, or takes one over the top of a scission on a metal (other than a β hydrogen's), within a second, which may only thin it, and the precursor then has no rate. Nor has it where a form that wouldn't last crosses such a top, or loses one of two fragments other than H, sooner than it returns to the gas. Otherwise, where no form stays the surface is taken to be clean, though a few molecules may still break there, and where only another form does, whose layer wasn't calculated, the precursor has no rate. A layer is full by our own cut-off on what a further molecule gains, and a missing molecule's site is as it was before the inhibitor came. Further bonds, cross-links and reactions of a molecule's leftover ligands are left out, and only a few sorts of loss were searched. A form that has given off a by-product is assumed not to return, though on a hydroxylated oxide it might, by taking a neighbouring OH's proton.", "the_inhibitor's_fate": {"W(110)": {"note": "These leave out a possible way of decomposing, which wasn't searched.", "r²SCAN+rVV10": ["thins or decomposes", "thins or decomposes", "thins or decomposes"], "rev-vdW-DF2": ["thins or decomposes", "thins or decomposes", "thins or decomposes"], "optB88-vdW": ["thins or decomposes", "thins or decomposes", "thins or decomposes"]}, "ZrO₂": {"r²SCAN+rVV10": ["stays", "stays", "stays"], "rev-vdW-DF2": ["stays", "stays", "thins or decomposes"], "optB88-vdW": ["stays", "stays", "stays"], "HSE06-D3(BJ)": ["stays", "stays", "stays"], "ωB97M-V": ["stays", "stays", "stays"]}}, "log10_of_the_precursor's_uptake_on_W(110)_over_that_on_ZrO₂": {"without the inhibitor": {"r²SCAN+rVV10": [0.0, 0.0, 0.0], "rev-vdW-DF2": [0.0, 0.0, 0.0], "optB88-vdW": [0.0, 0.0, 0.0], "spread": [0.0, 0.0, 0.0]}}, "at_250_C": {"without the inhibitor": "By r²SCAN+rVV10, on W(110) the precursor binds by 4.0 eV and stays, and is assumed to be taken up at every collision, which is an upper limit, as any barrier on its way in is left out. On ZrO₂ the precursor binds by 3.0 eV and stays, and is assumed to be taken up at every collision, which is an upper limit, as any barrier on its way in is left out. On ZrO₂ the face has to rearrange to reach its bound state. Its calculated uptake is within tenfold on the two by all 3 methods. It's over 1 s⁻¹ on both by all 3 methods."}}, "run_times": {"about": "Measured hours of all the calculations that this pair draws on, most of which other records share. A card is a GPU.", "programs": ["dft", "dft", "PET-MAD-S 1.6.0", "simple-dftd3 1.7"], "r²SCAN+rVV10": {"core_hours": 1707.42}, "rev-vdW-DF2": {"core_hours": 139.05}, "optB88-vdW": {"core_hours": 143.51}, "HSE06-D3(BJ)": {"core_hours": 52.37, "card_hours": 0.28}, "ωB97M-V": {"core_hours": 221.64, "card_hours": 0.59}, "searches, and other runs": {"core_hours": 800.65, "card_hours": 0.28}}}